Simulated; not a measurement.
{"material": "amorphous As₁₇Te₈₃", "family": "infrared chalcogenide glasses", "design": {"base": "Te", "second": "As", "second_percent": 17, "third": null, "third_percent": 0, "fourth": null, "fourth_percent": 0}, "nominal_atomic_percent": {"As": 17.0, "Te": 83.0}, "method": "A learned potential (a NEP) made 4 melts of about 100 atoms at 1400 K. The DFT code then cooled them on r²SCAN+rVV10's own forces, from 1200 to 300 K at 14 K/ps under 0.3 GPa, at Γ, with large-core PAW datasets, a cutoff of 300 eV, a smearing of 0.15 eV, steps of 12 fs and a loose convergence of the electrons. It then relaxed the atoms and the volume at 0 K, with its usual datasets. The load was chosen to bring six trial glasses near their measured densities when a learned potential cooled them. So fast a quench leaves more disorder than a real glass has, and the composition may really crystallise or unmix. The DFT code calculated the cells in r²SCAN+rVV10 at Γ, without spin. A cell counts as relaxed if no force is over 0.15 eV/Å. A learned potential proposes how the ions follow a strain or a field, and directions in which it slides are pinned. That can leave one cell's modulus a fifth too high. The moduli are Voigt's averages, an upper bound. Neighbours are counted within 0.4 Å of the sum of their covalent radii but not across four-membered rings, and their means are over the atoms. The mean bond length averages each kind of bond's median. The formation energy is from the elements' crystals, in the same build and at the same cutoff but on their own k-meshes, with no correction. The electrons' responses are plain r²SCAN's. ε∞ and the Born charges are by perturbation theory, on a shifted 2×2×2 mesh. The spectrum is the DFT code's, of independent electrons on a 2×2×2 mesh, with the empty bands raised by HSE06's shift. Tauc's line is fitted where α is 100,000 to 400,000 per cm. The index is at 1550 nm, from that spectrum alone. The index leaves out the defects' absorption, below the Tauc gap or under 0.25 eV in r²SCAN. From that cut up to the foot of the range of Tauc's fit, or to 0.2 eV above the cut if that is higher, ε₂ is capped by a curve of Tauc's form, (1 − cut/E)², which is scaled to meet the spectrum there, so that ε₂ falls to zero with no step. That shape is a choice. The index's standard error holds the cut and the cap still. A nearly gapless cell's index can be a fifth from the others'. In plain r²SCAN the mean gap of the cells is 0.68 eV at Γ, but 0.51 eV on the spectrum's mesh, so a gap at Γ can overstate a cell's band gap.", "check_against_measurements": "None of these values has been checked against measurements.", "density_g_per_cm3": {"mean": 5.435, "standard_error": 0.022, "cells": 4}, "youngs_modulus_gpa": null, "refractive_index": {"mean": 4.253, "standard_error": 0.035, "cells": 4}, "static_dielectric_constant": {"mean": 25.911, "standard_error": 0.629, "cells": 4}, "tauc_gap_ev": {"mean": 0.795, "standard_error": 0.036, "cells": 4}, "mean_coordination": {"mean": 2.249, "standard_error": 0.031, "cells": 4}, "mean_bond_length_angstrom": {"mean": 2.736, "standard_error": 0.007, "cells": 4}, "formation_energy_ev_per_atom": {"mean": 0.116, "standard_error": 0.003, "cells": 4}, "reuss_lower_bound_on_youngs_modulus_gpa": null, "neighbours": {"As": {"As": {"number": 0.676, "median_distance_angstrom": 2.481}, "Te": {"number": 2.353, "median_distance_angstrom": 2.647}}, "Te": {"As": {"number": 0.48, "median_distance_angstrom": 2.647}, "Te": {"number": 1.61, "median_distance_angstrom": 2.811}}}, "spectrum": {"note": "Near and below the gap it includes the defect states that so fast a quench leaves. There one cell's transition can dominate, and so coarse a mesh can exaggerate it.", "photon_energy_ev": [0.3, 0.8, 1.3, 1.8, 2.3, 2.8, 3.3, 3.8], "epsilon_2": [0.0, 0.242, 7.703, 15.683, 18.82, 17.726, 14.623, 11.529]}, "each_cells_hse06_gap_between_levels_at_gamma_ev": [1.015, 0.928, 1.116, 0.945], "hse06_shift_of_the_spectrum_ev": 0.344, "each_cells_refractive_index": [4.207, 4.229, 4.22, 4.355], "notes_on_the_results": {"why_null": "Values of youngs_modulus_gpa and reuss_lower_bound_on_youngs_modulus_gpa that aren't known to be sound are left out.", "remarks": ["HSE06's highest filled and lowest empty levels at Γ may be a defect's.", "HSE06's shift is how much further apart it puts the six levels on each side of the gap, on average, than r²SCAN does.", "Tauc's line is fitted to the cells' mean r²SCAN spectrum of independent electrons, raised by HSE06's shift, where α is 100,000 to 400,000 cm⁻¹.", "The cells that have a spectrum have a mean density of 5.435 g/cm³.", "These cells' mean spectrum absorbs at the index's wavelength (α is about 2,000 cm⁻¹, before any cap), so that figure is the real part.", "The index depends on the place and the shape of its cut. With a linear ramp from 0.2 eV below the cut to 0.2 eV above it, in place of the cap, it would be 4.260."]}, "run_times": ["melt and quench on a learned NEP in LAMMPS, and an anneal on PET-MAD-S 1.6, of which only 4 hot melts are used here, 6 runs (97 to 104 atoms): 600 to 1,588 s each on 4 vCPUs (AMD EPYC, Intel Xeon).", "r²SCAN+rVV10 dynamics in the DFT code, for one of a quench's four stages, 16 runs (97 to 104 atoms): 140 to 259 s each on one H100.", "r²SCAN+rVV10 relaxation, 4 runs (97 to 104 atoms): 166 to 643 s each on 8 vCPUs (AMD EPYC, Intel Xeon).", "r²SCAN optical spectrum and HSE06 levels in the DFT code, 4 runs (97 to 104 atoms): 139 to 224 s each on 16 vCPUs (AMD EPYC, Intel Xeon).", "r²SCAN+rVV10 elastic constants in the DFT code, with the ions' moves proposed by the learned potential PET-MAD-S 1.6, 4 runs (97 to 104 atoms): 277 to 792 s each on 16 vCPUs (AMD EPYC, Intel Xeon).", "r²SCAN response to a field in the DFT code, 4 runs (97 to 104 atoms): 27 to 54 s each on one H100.", "r²SCAN+rVV10 force constants in the DFT code, along moves proposed by the learned potential PET-MAD-S 1.6, 4 runs (97 to 104 atoms): 131 to 200 s each on 16 vCPUs (AMD EPYC, Intel Xeon)."]}